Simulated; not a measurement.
{"series": "Core levels after adsorption of AcOH on bare HfO₂", "what_changes": "its form and face", "about": "These values are gathered from the members' own records, and the series may have further members that aren't given here. A pair of members is compared in the methods that have both. The methods disagree on it if two put it in opposite orders, each by more than any stated margin, and it's otherwise too close to tell if one is within that margin. Signs are counted likewise. A percentage is null where the mean size is within the margin. Agreement between methods doesn't show that they're right.", "quantities": [{"quantity": "O 1s binding energy from the clean face's vacuum level, in eV", "methods_and_checks": ["Plane-wave PAW DFT in VASP 6.6.1, as the difference of total energies with and without a core hole, corrected on a surface for the hole's periodic images. Each functional takes the same structure, which r²SCAN+rVV10 in our DFT code relaxed, mostly from a learned potential's proposal. Each element's binding energies are tied to one measured line, so the functionals' agreement on their size shows little, and it's their changes between members that test them. The runs have a frozen core, and on our test molecules r²SCAN's 2p shifts of Al, Si, P and S were on average 6 to 7% larger than all-electron PySCF's, by up to 0.6 eV, and some metals' were off by as large a share or more. A small shift whose initial- and final-state parts nearly cancel can be off by a larger one. A member with unlike atoms of an element gives the sort that its note names. Unless the quantity names an element, that atom can be of another element from one member to the next, as the one that binds comes first. Outside metals each face has its own zero, its vacuum level, so a change of binding energy between faces includes that of their potentials, and spectra wouldn't show it as it stands. Members can differ in their site and coverage, and their own records have the known errors."], "members": [{"member": "bare monoclinic HfO₂(-111)", "note": "1s of O in AcOH, bonded to C, and to Hf of the surface; its sort is unchecked against measurements", "r²SCAN": 536.27, "HSE06": 536.22, "PBEsol": 536.37}, {"member": "bare monoclinic HfO₂(001)", "note": "1s of O in AcOH, bonded to C, and to Hf of the surface; its sort is unchecked against measurements", "r²SCAN": 537.28, "HSE06": 537.24, "PBEsol": 537.35}], "agreement": {"margin": 0.1, "all methods": {"on_each_member's_sign": {"agree": 2, "disagree": 0}, "on_each_pair's_order": {"agree": 1, "disagree": 0}}, "HSE06 against r²SCAN": {"on_each_member's_sign": {"agree": 2, "disagree": 0}, "on_each_pair's_order": {"agree": 1, "disagree": 0}, "mean_difference": -0.045, "mean_absolute_difference_as_percent_of_the_mean_size": 0.0, "mean_absolute_difference_in_changes_between_members_as_percent_of_their_mean_size": 1.0}, "PBEsol against r²SCAN": {"on_each_member's_sign": {"agree": 2, "disagree": 0}, "on_each_pair's_order": {"agree": 1, "disagree": 0}, "mean_difference": 0.085, "mean_absolute_difference_as_percent_of_the_mean_size": 0.0, "mean_absolute_difference_in_changes_between_members_as_percent_of_their_mean_size": 3.0}}}, {"quantity": "shift from free AcOH's O bonded to C, in eV", "methods_and_checks": ["Plane-wave PAW DFT in VASP 6.6.1, as the difference of total energies with and without a core hole, corrected on a surface for the hole's periodic images. Each functional takes the same structure, which r²SCAN+rVV10 in our DFT code relaxed, mostly from a learned potential's proposal. Each element's binding energies are tied to one measured line, so the functionals' agreement on their size shows little, and it's their changes between members that test them. The runs have a frozen core, and on our test molecules r²SCAN's 2p shifts of Al, Si, P and S were on average 6 to 7% larger than all-electron PySCF's, by up to 0.6 eV, and some metals' were off by as large a share or more. A small shift whose initial- and final-state parts nearly cancel can be off by a larger one. A member with unlike atoms of an element gives the sort that its note names. Unless the quantity names an element, that atom can be of another element from one member to the next, as the one that binds comes first. Outside metals each face has its own zero, its vacuum level, so a change of binding energy between faces includes that of their potentials, and spectra wouldn't show it as it stands. Members can differ in their site and coverage, and their own records have the known errors."], "members": [{"member": "bare monoclinic HfO₂(-111)", "note": "1s of O in AcOH, bonded to C, and to Hf of the surface; counted from free AcOH's O bonded to C; its sort is unchecked against measurements", "HSE06": -1.98, "PBEsol": -1.89}, {"member": "bare monoclinic HfO₂(001)", "note": "1s of O in AcOH, bonded to C, and to Hf of the surface; counted from free AcOH's O bonded to C; its sort is unchecked against measurements", "HSE06": -0.95}]}, {"quantity": "C 1s binding energy from the clean face's vacuum level, in eV", "methods_and_checks": ["Plane-wave PAW DFT in VASP 6.6.1, as the difference of total energies with and without a core hole, corrected on a surface for the hole's periodic images. Each functional takes the same structure, which r²SCAN+rVV10 in our DFT code relaxed, mostly from a learned potential's proposal. Each element's binding energies are tied to one measured line, so the functionals' agreement on their size shows little, and it's their changes between members that test them. The runs have a frozen core, and on our test molecules r²SCAN's 2p shifts of Al, Si, P and S were on average 6 to 7% larger than all-electron PySCF's, by up to 0.6 eV, and some metals' were off by as large a share or more. A small shift whose initial- and final-state parts nearly cancel can be off by a larger one. A member with unlike atoms of an element gives the sort that its note names. Unless the quantity names an element, that atom can be of another element from one member to the next, as the one that binds comes first. Outside metals each face has its own zero, its vacuum level, so a change of binding energy between faces includes that of their potentials, and spectra wouldn't show it as it stands. Members can differ in their site and coverage, and their own records have the known errors."], "members": [{"member": "bare monoclinic HfO₂(-111)", "note": "1s of C in AcOH, bonded to 2 O and C, and to O of the surface; its sort is unchecked against measurements", "r²SCAN": 294.36, "HSE06": 294.58, "PBEsol": 294.29}, {"member": "bare monoclinic HfO₂(001)", "note": "1s of C in AcOH, bonded to 2 O and C, and to O of the surface; its sort is unchecked against measurements", "r²SCAN": 295.17, "HSE06": 295.35, "PBEsol": 295.09}], "agreement": {"margin": 0.1, "all methods": {"on_each_member's_sign": {"agree": 2, "disagree": 0}, "on_each_pair's_order": {"agree": 1, "disagree": 0}}, "HSE06 against r²SCAN": {"on_each_member's_sign": {"agree": 2, "disagree": 0}, "on_each_pair's_order": {"agree": 1, "disagree": 0}, "mean_difference": 0.2, "mean_absolute_difference_as_percent_of_the_mean_size": 0.1, "mean_absolute_difference_in_changes_between_members_as_percent_of_their_mean_size": 4.9}, "PBEsol against r²SCAN": {"on_each_member's_sign": {"agree": 2, "disagree": 0}, "on_each_pair's_order": {"agree": 1, "disagree": 0}, "mean_difference": -0.075, "mean_absolute_difference_as_percent_of_the_mean_size": 0.0, "mean_absolute_difference_in_changes_between_members_as_percent_of_their_mean_size": 1.2}}}, {"quantity": "shift from free AcOH's C bonded to 2 O and C, in eV", "methods_and_checks": ["Plane-wave PAW DFT in VASP 6.6.1, as the difference of total energies with and without a core hole, corrected on a surface for the hole's periodic images. Each functional takes the same structure, which r²SCAN+rVV10 in our DFT code relaxed, mostly from a learned potential's proposal. Each element's binding energies are tied to one measured line, so the functionals' agreement on their size shows little, and it's their changes between members that test them. The runs have a frozen core, and on our test molecules r²SCAN's 2p shifts of Al, Si, P and S were on average 6 to 7% larger than all-electron PySCF's, by up to 0.6 eV, and some metals' were off by as large a share or more. A small shift whose initial- and final-state parts nearly cancel can be off by a larger one. A member with unlike atoms of an element gives the sort that its note names. Unless the quantity names an element, that atom can be of another element from one member to the next, as the one that binds comes first. Outside metals each face has its own zero, its vacuum level, so a change of binding energy between faces includes that of their potentials, and spectra wouldn't show it as it stands. Members can differ in their site and coverage, and their own records have the known errors."], "members": [{"member": "bare monoclinic HfO₂(-111)", "note": "1s of C in AcOH, bonded to 2 O and C, and to O of the surface; counted from free AcOH's C bonded to 2 O and C; its sort is unchecked against measurements", "r²SCAN": -0.89, "HSE06": -0.9, "PBEsol": -0.88}, {"member": "bare monoclinic HfO₂(001)", "note": "1s of C in AcOH, bonded to 2 O and C, and to O of the surface; counted from free AcOH's C bonded to 2 O and C; its sort is unchecked against measurements", "r²SCAN": -0.09, "HSE06": -0.13, "PBEsol": -0.08}], "agreement": {"margin": 0.1, "all methods": {"on_each_member's_sign": {"agree": 1, "disagree": 0, "too_close_to_tell": 1}, "on_each_pair's_order": {"agree": 1, "disagree": 0}}, "HSE06 against r²SCAN": {"on_each_member's_sign": {"agree": 1, "disagree": 0, "too_close_to_tell": 1}, "on_each_pair's_order": {"agree": 1, "disagree": 0}, "mean_difference": -0.025, "mean_absolute_difference_as_percent_of_the_mean_size": 5.1, "mean_absolute_difference_in_changes_between_members_as_percent_of_their_mean_size": 3.8}, "PBEsol against r²SCAN": {"on_each_member's_sign": {"agree": 1, "disagree": 0, "too_close_to_tell": 1}, "on_each_pair's_order": {"agree": 1, "disagree": 0}, "mean_difference": 0.01, "mean_absolute_difference_as_percent_of_the_mean_size": 2.0, "mean_absolute_difference_in_changes_between_members_as_percent_of_their_mean_size": 0.0}}}, {"quantity": "shift from free AcOH's O bonded to H and C, in eV", "methods_and_checks": ["Plane-wave PAW DFT in VASP 6.6.1, as the difference of total energies with and without a core hole, corrected on a surface for the hole's periodic images. Each functional takes the same structure, which r²SCAN+rVV10 in our DFT code relaxed, mostly from a learned potential's proposal. Each element's binding energies are tied to one measured line, so the functionals' agreement on their size shows little, and it's their changes between members that test them. The runs have a frozen core, and on our test molecules r²SCAN's 2p shifts of Al, Si, P and S were on average 6 to 7% larger than all-electron PySCF's, by up to 0.6 eV, and some metals' were off by as large a share or more. A small shift whose initial- and final-state parts nearly cancel can be off by a larger one. A member with unlike atoms of an element gives the sort that its note names. Unless the quantity names an element, that atom can be of another element from one member to the next, as the one that binds comes first. Outside metals each face has its own zero, its vacuum level, so a change of binding energy between faces includes that of their potentials, and spectra wouldn't show it as it stands. Members can differ in their site and coverage, and their own records have the known errors."], "members": [{"member": "bare monoclinic HfO₂(-111)", "note": "1s of O in AcOH, bonded to H and C, and to Hf of the surface; counted from free AcOH's O bonded to H and C; its sort is unchecked against measurements", "r²SCAN": -2.05, "HSE06": -2.05, "PBEsol": -2.03}, {"member": "bare monoclinic HfO₂(001)", "note": "1s of O in AcOH, bonded to H and C, and to Hf of the surface; counted from free AcOH's O bonded to H and C; its sort is unchecked against measurements", "r²SCAN": -1.43, "HSE06": -1.42, "PBEsol": -1.43}], "agreement": {"margin": 0.1, "all methods": {"on_each_member's_sign": {"agree": 2, "disagree": 0}, "on_each_pair's_order": {"agree": 1, "disagree": 0}}, "HSE06 against r²SCAN": {"on_each_member's_sign": {"agree": 2, "disagree": 0}, "on_each_pair's_order": {"agree": 1, "disagree": 0}, "mean_difference": 0.005, "mean_absolute_difference_as_percent_of_the_mean_size": 0.3, "mean_absolute_difference_in_changes_between_members_as_percent_of_their_mean_size": 1.6}, "PBEsol against r²SCAN": {"on_each_member's_sign": {"agree": 2, "disagree": 0}, "on_each_pair's_order": {"agree": 1, "disagree": 0}, "mean_difference": 0.01, "mean_absolute_difference_as_percent_of_the_mean_size": 0.6, "mean_absolute_difference_in_changes_between_members_as_percent_of_their_mean_size": 3.2}}}, {"quantity": "shift from free AcOH's C bonded to 3 H and C, in eV", "methods_and_checks": ["Plane-wave PAW DFT in VASP 6.6.1, as the difference of total energies with and without a core hole, corrected on a surface for the hole's periodic images. Each functional takes the same structure, which r²SCAN+rVV10 in our DFT code relaxed, mostly from a learned potential's proposal. Each element's binding energies are tied to one measured line, so the functionals' agreement on their size shows little, and it's their changes between members that test them. The runs have a frozen core, and on our test molecules r²SCAN's 2p shifts of Al, Si, P and S were on average 6 to 7% larger than all-electron PySCF's, by up to 0.6 eV, and some metals' were off by as large a share or more. A small shift whose initial- and final-state parts nearly cancel can be off by a larger one. A member with unlike atoms of an element gives the sort that its note names. Unless the quantity names an element, that atom can be of another element from one member to the next, as the one that binds comes first. Outside metals each face has its own zero, its vacuum level, so a change of binding energy between faces includes that of their potentials, and spectra wouldn't show it as it stands. Members can differ in their site and coverage, and their own records have the known errors."], "members": [{"member": "bare monoclinic HfO₂(-111)", "note": "1s of C in AcOH, bonded to 3 H and C; counted from free AcOH's C bonded to 3 H and C; its sort is unchecked against measurements", "r²SCAN": -1.5, "HSE06": -1.5, "PBEsol": -1.49}, {"member": "bare monoclinic HfO₂(001)", "note": "1s of C in AcOH, bonded to 3 H and C; counted from free AcOH's C bonded to 3 H and C; its sort is unchecked against measurements", "r²SCAN": -1.11, "HSE06": -1.13, "PBEsol": -1.1}], "agreement": {"margin": 0.1, "all methods": {"on_each_member's_sign": {"agree": 2, "disagree": 0}, "on_each_pair's_order": {"agree": 1, "disagree": 0}}, "HSE06 against r²SCAN": {"on_each_member's_sign": {"agree": 2, "disagree": 0}, "on_each_pair's_order": {"agree": 1, "disagree": 0}, "mean_difference": -0.01, "mean_absolute_difference_as_percent_of_the_mean_size": 0.8, "mean_absolute_difference_in_changes_between_members_as_percent_of_their_mean_size": 5.1}, "PBEsol against r²SCAN": {"on_each_member's_sign": {"agree": 2, "disagree": 0}, "on_each_pair's_order": {"agree": 1, "disagree": 0}, "mean_difference": 0.01, "mean_absolute_difference_as_percent_of_the_mean_size": 0.8, "mean_absolute_difference_in_changes_between_members_as_percent_of_their_mean_size": 0.0}}}, {"quantity": "shift from the substrate's own line, of a surface atom that the species has changed, in eV", "methods_and_checks": ["Plane-wave PAW DFT in VASP 6.6.1, as the difference of total energies with and without a core hole, corrected on a surface for the hole's periodic images. Each functional takes the same structure, which r²SCAN+rVV10 in our DFT code relaxed, mostly from a learned potential's proposal. Each element's binding energies are tied to one measured line, so the functionals' agreement on their size shows little, and it's their changes between members that test them. The runs have a frozen core, and on our test molecules r²SCAN's 2p shifts of Al, Si, P and S were on average 6 to 7% larger than all-electron PySCF's, by up to 0.6 eV, and some metals' were off by as large a share or more. A small shift whose initial- and final-state parts nearly cancel can be off by a larger one. A member with unlike atoms of an element gives the sort that its note names. Unless the quantity names an element, that atom can be of another element from one member to the next, as the one that binds comes first. Outside metals each face has its own zero, its vacuum level, so a change of binding energy between faces includes that of their potentials, and spectra wouldn't show it as it stands. Members can differ in their site and coverage, and their own records have the known errors."], "members": [{"member": "bare monoclinic HfO₂(-111)", "note": "4f7/2 of surface Hf bonded to 6 O, and to O of the species; its sort is unchecked against measurements", "r²SCAN": 0.04, "HSE06": 0.05, "PBEsol": 0.03}, {"member": "bare monoclinic HfO₂(001)", "note": "4f7/2 of surface Hf bonded to 4 O, and to O of the species; its sort is unchecked against measurements", "r²SCAN": -0.18, "HSE06": -0.17, "PBEsol": -0.14}], "agreement": {"margin": 0.1, "all methods": {"on_each_member's_sign": {"agree": 1, "disagree": 0, "too_close_to_tell": 1}, "on_each_pair's_order": {"agree": 1, "disagree": 0}}, "HSE06 against r²SCAN": {"on_each_member's_sign": {"agree": 1, "disagree": 0, "too_close_to_tell": 1}, "on_each_pair's_order": {"agree": 1, "disagree": 0}, "mean_difference": 0.01, "mean_absolute_difference_as_percent_of_the_mean_size": 9.1, "mean_absolute_difference_in_changes_between_members_as_percent_of_their_mean_size": 0.0}, "PBEsol against r²SCAN": {"on_each_member's_sign": {"agree": 1, "disagree": 0, "too_close_to_tell": 1}, "on_each_pair's_order": {"agree": 1, "disagree": 0}, "mean_difference": 0.015, "mean_absolute_difference_as_percent_of_the_mean_size": 22.7, "mean_absolute_difference_in_changes_between_members_as_percent_of_their_mean_size": 22.7}}}]}